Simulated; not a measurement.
{"formula": "LaTiTaO6", "space_group": "Pna2_1", "property": "relaxed structure and formation energy", "method": {"name": "r²SCAN", "program": "dft", "known_error": "On oxides and halides in our tests, it missed measured formation enthalpies by 0.07 eV per atom and volumes by 1% on average. Its competing phases and elements may have used any of our builds. Put on one zero, their energies agreed within 0.13 meV per atom in nine of ten, but about one magnetic run in fifty ended in another state."}, "notes": ["A learned potential took the relaxation's first steps, and DFT finished it. No distortion of lower symmetry was looked for, except any that an order of spins or orbitals brings, so the crystal may be unstable against one.", "The values with spin–orbit coupling rest on a further run, with no atom moved. All the others leave it out.", "The hull is built from a list of measured and predicted phases of these elements, in the same method. Most of those were relaxed by a learned potential and then loosely by DFT, which in a few left the potential's cell as it was.", "In our tests the cohesive energies of 22 transition metals missed by 0.4 eV per atom on average, and a compound carries its elements' errors in proportion.", "A label such as O1 counts that element's sites, in the structure's order.", "The relaxed crystal is itself among the listed phases, one from the Materials Project.", "In a wide-gap oxide of Ti, V, Nb, Ta, Mo or W, the gap in r²SCAN is typically 0 to 15% below the measured edge of absorption, by our tests."], "values": {"formation_energy_eV_per_atom": -3.476, "energy_above_hull_meV_per_atom": 0, "cohesive_energy_eV_per_atom": 7.21, "band_gap_eV": 3.45, "gap_is_direct": true, "least_direct_gap_eV": 3.45, "density_g_per_cm3": 6.8, "volume_Å3_per_atom": 12.58, "magnetic_order": "none", "formation_energy_with_spin_orbit_eV_per_atom": -3.475, "band_gap_with_spin_orbit_eV": 3.45, "least_direct_gap_with_spin_orbit_eV": 3.45, "dimensions_of_bonding": 3, "is_polar": true, "nearest_neighbours_Å": {"Ti–O": 1.86, "Ta–O": 1.89, "La–O": 2.47}, "neighbours": {"La": "8 O at 2.47 to 2.59 Å [1 more O at 3.37 Å]", "Ti": "6 O at 1.86 to 2.17 Å [TiO₆ octahedron, uneven bonds, angles 79 to 101°]", "Ta": "6 O at 1.89 to 2.15 Å [TaO₆ octahedron, uneven bonds, angles 78 to 100°]", "O1": "1 Ti at 1.93 Å, 1 Ta at 2.15 Å (Ti–O–Ta 102°) and 2 La at 2.49 and 2.50 Å", "O2": "1 Ta at 1.96 Å, 1 Ti at 2.17 Å (Ta–O–Ti 101°) and 2 La at 2.47 and 2.50 Å", "O3, O4, O5 and O6": "1 Ti at 1.86 to 2.00 Å, 1 Ta at 1.89 to 2.01 Å (Ti–O–Ta 135 to 156°) and 1 La at 2.49 to 2.59 Å"}, "shortest_distances_of_other_pairs_Å": {"Ti–Ta": 3.19, "La–Ti": 3.49, "La–Ta": 3.51, "La–La": 3.91}, "lowest_mixture_of_other_formulas": [{"formula": "LaTaO4", "space_group": "P2_1/c", "share_of_atoms": 0.667, "formation_energy_eV_per_atom": -3.521, "structure_is_from": "the Materials Project"}, {"formula": "TiO2", "space_group": "I4_1/amd", "share_of_atoms": 0.333, "formation_energy_eV_per_atom": -3.326, "structure_is_from": "the Materials Project"}], "energy_above_that_mixture_meV_per_atom": -20}, "structure": {"cell": {"a": 10.974, "b": 5.46, "c": 7.556}, "sites": [["La", "4a", 0.0412, 0.0425, 0], ["Ti", "4a", 0.1424, 0.535, 0.256], ["Ta", "4a", 0.1456, 0.5374, 0.7448], ["O", "4a", 0.025, 0.2751, 0.2842], ["O", "4a", 0.0279, 0.2705, 0.7136], ["O", "4a", 0.1248, 0.6475, 0.4974], ["O", "4a", 0.1439, 0.4601, 0.0003], ["O", "4a", 0.2087, 0.8663, 0.1955], ["O", "4a", 0.2133, 0.8694, 0.8024]], "relaxed_in": "r²SCAN", "before_relaxation": {"source": "a calculated one from the Materials Project", "space_group": "Pna2_1", "cell": {"a": 10.979, "b": 5.458, "c": 7.56}, "sites": [["La", "4a", 0.0416, 0.0425, 0], ["Ti", "4a", 0.1422, 0.5369, 0.2553], ["Ta", "4a", 0.145, 0.5391, 0.7446], ["O", "4a", 0.025, 0.2742, 0.2847], ["O", "4a", 0.0271, 0.2704, 0.7131], ["O", "4a", 0.1244, 0.6495, 0.4972], ["O", "4a", 0.1441, 0.459, 0.0002], ["O", "4a", 0.2091, 0.8667, 0.1944], ["O", "4a", 0.2128, 0.8705, 0.803]]}}, "notes_on_the_results": {"notes": ["Through its 8 O, La shares edges with 2 La, 3 Ti and 3 Ta, and corners with 2 Ti and 2 Ta. Through its 6 O, Ti shares edges with 3 La and 1 Ta, and corners with 2 La and 4 Ta. Through its 6 O, Ta shares edges with 3 La and 1 Ti, and corners with 2 La and 4 Ti.", "The formation energy is relative to double hcp La, ω-Ti (lower in r²SCAN than its usual form), bcc Ta and O₂ molecules.", "The TiO₂ in the mixture lies 14 meV per atom below its usual form, which is in space group P4_2/mnm (COD 9001681).", "Another structure of this formula, one from the Materials Project in space group C2, lies 16 meV per atom above the crystal.", "No moments survive from a start with parallel spins.", "The band gap is direct, at a point near k = (0, 0.13, 0). The conduction bands are as low at Γ, to within 0.01 eV. Here k is in the reciprocal axes of the conventional cell."]}, "run_times": {"relaxation_and_ground_state": ["The learned potential PET-MAD, first guess at the structure, which DFT may not use (36 atoms): 21 s on 4 vCPUs (AMD EPYC).", "r²SCAN single point, 2 runs (36 atoms): 20 s (24 k-points, spin-polarised) and 24 s (96 k-points) on 16 vCPUs (AMD EPYC).", "r²SCAN single point (36 atoms, 18 k-points): 22 s on 4 vCPUs (AMD EPYC).", "r²SCAN relaxation (36 atoms, 24 k-points, 8 steps): 26 s on 16 vCPUs (AMD EPYC).", "r²SCAN single point with band energies, 2 runs (36 atoms, 24 k-points): 13 s (bands at 11 k-points) and 31 s (bands at 58 k-points) on 16 vCPUs (AMD EPYC).", "r²SCAN+SOC single point with band energies (36 atoms, 18 k-points, bands at 14 k-points): 54 s on 16 vCPUs (AMD EPYC).", "Together these used 48 vCPU-minutes."]}}